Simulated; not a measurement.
{"formula": "Sr3CaIr2O9", "space_group": "P2_1/c", "property": "surface energy and work function", "of": {"face": "(0 0 1)", "terminations": ["O, with O at 0.32 Å and Sr2Ca2 at 0.54 Å beneath it as cut", "O, with O at 0.24 Å, O at 0.48 Å, O at 0.78 Å and Sr2Ir2 at 0.89 Å beneath it as cut"]}, "method": {"name": "r²SCAN on a slab", "program": "dft", "known_error": "In our r²SCAN tests on four faces of Fe and Ni, work functions were 0.25 to 1.0 eV too low, and Fe's mean surface energy matched measurement; other magnets' are untested."}, "notes": ["The slab was started in the crystal's magnetic order, and no other was tried at the face.", "The surface stress is rough: in our test on one face of a metal, it went from 0.8 to 1.9 N/m with the mesh and the thickness.", "The moments are sizes, for each element's outermost atoms, however deep those lie. Each is within a sphere whose radius is about 0.4 of its atom's shortest bond, so a change in that bond at the face changes the value by that alone.", "The slab's two sides differ, so its energy and stress are their means, and any pair of numbers is in the order of the terminations.", "The slab is bare and stoichiometric. A learned potential (PET-OMat) chose its cut and starting positions, from which r²SCAN relaxed it, with its middle held. A reconstruction may have been missed, and no other thickness was tried.", "The values leave out spin–orbit coupling.", "The remaining notes are on the crystal's structure and ground state.", "Without a U, r²SCAN can turn an insulating oxide or halide with moments into a metal.", "The magnetic orders were compared without spin–orbit coupling, which is strong on Ir, and can change which is lowest.", "r²SCAN can give a metal moments that are too large, or that the real one lacks, and can choose the wrong order."], "caution": "Some of these results are doubtful; see the notes after them.", "values": {"mean_surface_energy_J_per_m2": 1.46, "work_function_eV": [2.8, 4.61], "mean_tensile_surface_stress_averaged_over_directions_N_per_m": 0.2, "outer_atoms_move_out_from_slab_middle_A": [{"O": 0.0}, {"O": 0.61}], "moment_within_spheres_of_topmost_atoms_μB": [{"Ir": 0.83}, {"Ir": {"least": 0.01, "greatest": 0.76}}], "their_moment_within_spheres_in_the_crystal_μB": [{"Ir": 0.82}, {"Ir": 0.82}]}, "structure": {"cell": {"a": 13.998, "b": 5.72, "c": 9.877, "beta": 89.95}, "sites": [["Sr", "4e", 0.0789, 0.034, 0.6686], ["Sr", "4e", 0.2521, 0.5342, 0.496], ["Sr", "4e", 0.4168, 0.0318, 0.3339], ["Ca", "2a", 0, 0, 0], ["Ca", "2b", 0.5, 0, 0], ["Ir", "4e", 0.1717, 0.5013, 0.8315], ["Ir", "4e", 0.3276, 0.0024, 0.665], ["O", "4e", 0.0712, 0.1971, 0.3986], ["O", "4e", 0.0947, 0.7308, 0.3744], ["O", "4e", 0.1147, 0.0125, 0.1559], ["O", "4e", 0.2255, 0.512, 0.0221], ["O", "4e", 0.2497, 0.2158, 0.7852], ["O", "4e", 0.2749, 0.7148, 0.7605], ["O", "4e", 0.3832, 0.2321, 0.0774], ["O", "4e", 0.4056, 0.6983, 0.0548], ["O", "4e", 0.4272, 0.0117, 0.799]], "relaxed_in": "r²SCAN", "starting_structure": "a measured one from the Crystallography Open Database", "slab": {"atoms": 120, "thickness_A": 19.8, "surface_cell": {"a": 5.72, "b": 14.0, "gamma": 90.0}}}, "ground_state": {"method": "r²SCAN", "program": "dft", "energy_above_hull_meV_per_atom": 6, "magnetic_order": "ferromagnetic", "kind_of_order_is_decided_in_this_method": false}, "notes_on_the_results": {"notes": ["Relaxing moves O atoms by up to 1.4 Å, so the values are of a face that has rearranged, and may no longer end as it was cut.", "The cut breaks 17.5 Sr–O (2.50 to 3.14 Å), 6.2 Ca–O (2.23 to 2.24 Å) and 3.7 Ir–O (1.92 to 2.03 Å) bonds per nm², for the two new faces together.", "Another cut of this face gives 1.35 J/m², as the mean of its two sides.", "The remaining notes are on the crystal's structure and ground state.", "The magnetic order is undecided, since the lowest states are too close to rank with confidence.", "By the formula's charges, its Ir has four 5d electrons, and in an octahedron spin–orbit coupling usually leaves such an ion with no moment (J = 0). So the real crystal may well have no moments on Ir, and no order of them. In our tests K₂OsBr₆ and Ba₂YIrO₆ kept their moments even with the coupling, though both are really non-magnetic (Warzanowski et al., doi:10.1103/PhysRevB.108.125120, 2023; and Hammerath et al., arXiv:1707.06027, 2017)."]}, "run_times": {"this_property": ["The learned potential PET-OMat, first guess at the structure, which DFT may not use (60 atoms): 13 s on 4 vCPUs (AMD EPYC).", "The learned potential PET-OMat, screening and relaxations of candidate slabs, 5 runs: from 11 s (at most 96 atoms) to 11 min (at most 164 atoms, 7 faces) on 16 vCPUs, summing to 17 min.", "r²SCAN relaxation in a fixed cell, 2 runs (120 atoms, 21 k-points, spin-polarised, cell with vacuum): 12 min (7 steps) and 48 min (14 steps) on 32 vCPUs.", "r²SCAN relaxation in a fixed cell, 5 runs (spin-polarised, cell with vacuum): from 3.0 min (60 atoms, 28 k-points, 6 steps) to 17 min (120 atoms, 21 k-points, 9 steps) on 16 vCPUs, summing to 47 min.", "r²SCAN single point, 2 runs (120 atoms, 40 k-points, spin-polarised, cell with vacuum): 18 to 20 min each on 32 vCPUs (Intel Xeon).", "r²SCAN single point, 8 runs (spin-polarised): from 3.4 min (60 atoms, 300 k-points) to 16 min (120 atoms, 40 k-points, cell with vacuum) on 16 vCPUs, summing to 60 min.", "Together these used 85 vCPU-hours.", "These runs were for 7 cuts of its faces together."]}}